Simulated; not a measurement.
{"step": "cyclo[CH2CH2CHCHCH2CHCHCH]* → cyclo[CH2CHCHCH2CHCHCHCH]* + H*", "face": "Rh(100)", "about": "Part of a network of reactions for the thermal atomic layer deposition of Rh on itself. The slab was cut from the crystal at rev-vdW-DF2's lattice (a = 3.811 Å), and is 7.6 Å thick, with its lowest 60% of atoms held. In rev-vdW-DF2 its surface energy is 14% above that of the lowest face that was tried, (111). In rev-vdW-DF2's tests of this slab with Cl, CO and an adatom, a finer k-mesh than the energies' moved an energy of adsorption by up to 0.01 eV (0.6%), a wider cell (where the site was the same) by 0.007 eV (0.4%), and more held layers by 0.02 eV (1.1%), where the percentages are of those energies' mean size.", "method": "Plane-wave PAW DFT in our DFT code. rev-vdW-DF2 made the structures and vibrations, from starts that learned potentials proposed, and r²SCAN+rVV10, optB88-vdW and RPBE are single points on those structures. optB88-vdW is close kin to rev-vdW-DF2, so their agreement shows little, and RPBE has no dispersion, so it binds large fragments too weakly. A star marks what is adsorbed. Each fragment is alone in its cell on a clean face, where a film that grows is crowded and rough. Energies are electronic, with no zero-point energy unless they say so. The slab is Rh80, with its lowest 48 atoms held, in a cell of 1.16 nm² by 25 Å, with a dipole correction. Its k-mesh is 2×2 shifted for structures and 3×3 for energies, which are extrapolated from a Gaussian smearing of 0.2 eV. Each energy had a search for lower electronic states. rev-vdW-DF2's also tested for a magnet, and the other methods have spin only where it found one. Wavenumbers are with the slab held still, so by the reduced mass the stretch of a bond to one of its atoms is too low, by up to about half where that atom is much the lighter. Reactants and products are each at their lowest found, and apart, from runs that aren't among those timed here. Atoms count as bonded within 1.22 times the sum of their covalent radii plus 0.1 Å, and hollows of different stacking aren't told apart.", "search": "The learned potential PET-MAD began 18 scans and 40 guesses with the bonds half made, and refined the lowest, which it also tried at 24 other places. Another learned potential climbed from 32 copies of the lowest tops. DFT tried 3 of the lowest paths, and a lower one may exist. Moves between sites and conformers are taken to be faster than the step. One calculator jumped between all these structures, which is the likely cause of any warning on its trajectory's energy.", "known_errors": ["Against 15 barriers of small molecules on Ru, Rh, Ir and NiAl, derived from measurements (three are those of functionals that match molecular beams, one of them RPBE), the mean absolute error was 0.41 eV (46% of the mean size) in rev-vdW-DF2, 0.50 (55%) in r²SCAN+rVV10, 0.35 (39%) in optB88-vdW and 0.16 (18%) in RPBE. On average rev-vdW-DF2 put the 7 from the gas 0.56 eV (77%) too low, the 5 splittings on the surface 0.29 eV (31%) too low and the 3 recombinations 0.28 eV (22%) too high. In rev-vdW-DF2, 29 differences between them of over 0.2 eV (0.87 on average) were 58% off, and 86% had the right sign. So rev-vdW-DF2 missed our pass mark (0.2 eV and 25%, with differences under 50% off and 85% right in sign). RPBE met it. Trends between faces are barely tested. No measured case had a halogen, a precursor or a large ligand, or was on Mo or a silicide.", "A random 162 steps were searched again on PET-MAD alone, about three times as hard and from another seed. In rev-vdW-DF2 its top was over 0.1 eV lower (about 14% of a typical barrier) in 24, and that much higher in 11. Only 10 of the lower ones were converged saddles that lead to the products, and those were at most 0.5 eV lower.", "As a test of the program alone, VASP made r²SCAN+rVV10 single points on the same structures for 1099 steps of smaller fragments without spin. Its barriers differed from our DFT code's by a mean 0.004 eV (0.6% of their mean size), and by at most 0.03."], "outcome": "The top is a saddle that was converged on DFT's forces, with a negative curvature along its mode. DFT relaxations from its two sides gave the structures before and after it. Those could stop at 0.05 eV/Å, so either may be a shelf and no true minimum.", "top_above_the_reactants_eV": {"rev-vdW-DF2": 0.24, "r²SCAN+rVV10": 0.2, "optB88-vdW": 0.33, "RPBE": 0.37, "range": "0.17 eV, 60% of their mean size (0.13 eV without RPBE)"}, "reaction_energy_eV": {"rev-vdW-DF2": -0.61, "r²SCAN+rVV10": -0.73, "optB88-vdW": -0.52, "RPBE": -0.4, "range": "0.33 eV, 58% of their mean size (0.21 eV without RPBE)", "signs": "agree"}, "rates": {"about": "By transition-state theory, at kT/h over the highest in free energy of the top and the two sides, with no tunnelling, diffusion or count of equivalent paths. Where two fragments meet, a constant is per site, and is to be multiplied by both coverages. The adsorbate's atoms vibrate harmonically on a rigid slab, with imaginary modes and those under 50 cm⁻¹ raised to that, which understates the entropy of what is loosely bound.", "°C": [200, 300, 400], "forward": {"rev-vdW-DF2_zero_point_change_to_the_top_eV": -0.11, "rev-vdW-DF2_prefactor_over_the_top_at_300_°C_per_s": "1.8e+12", "log10_rate_constant_per_s": {"rev-vdW-DF2": [10.9, 11.1, 11.3], "r²SCAN+rVV10": [11.3, 11.5, 11.7], "optB88-vdW": [10.0, 10.4, 10.7], "RPBE": [9.5, 10.0, 10.3], "range": [1.8, 1.5, 1.4], "range_without_RPBE": [1.3, 1.1, 1.0]}}, "backward": {"rev-vdW-DF2_zero_point_change_to_the_top_eV": 0.03, "rev-vdW-DF2_prefactor_over_the_top_at_300_°C_per_s": "2.0e+12", "log10_rate_constant_per_s": {"rev-vdW-DF2": [3.0, 4.6, 5.7], "r²SCAN+rVV10": [2.1, 3.9, 5.1], "optB88-vdW": [3.0, 4.6, 5.7], "RPBE": [3.8, 5.3, 6.3], "range": [1.7, 1.4, 1.2], "range_without_RPBE": [0.9, 0.7, 0.6]}}}, "in_rev-vdW-DF2": {"apart": {"cyclo[CH2CH2CHCHCH2CHCHCH]*": "C to 1 Rh (×5)", "cyclo[CH2CHCHCH2CHCHCHCH]*": "C to 1 Rh (×6)", "H*": "H to 2 Rh"}, "along_the_path": {"before": {"eV_against_the_top_on_the_structures_mesh": -0.21, "parting_C15–H16_Å": 1.11, "bonded": "C to 2 Rh; C to 1 Rh (×4)"}, "top": {"eV_against_the_top_on_the_structures_mesh": 0.0, "parting_C15–H16_Å": 1.33, "bonded": "C to 1 Rh (×6); H to 1 Rh"}, "after": {"eV_against_the_top_on_the_structures_mesh": -0.5, "parting_C15–H16_Å": 2.57, "bonded": "C to 1 Rh (×6); H to 2 Rh"}}, "at_the_top": {"bonds_to_the_slab_Å": {"C1–Rh(s)": [2.2], "C3–Rh(s)": [2.15], "C8–Rh(s)": [2.12], "C10–Rh(s)": [2.14], "C15–Rh(s)": [2.28], "H16–Rh(s)": [1.76], "C18–Rh(s)": [2.13]}, "own_bonds_Å": {"C1–C3": 1.43, "C3–C5": 1.52, "C5–C8": 1.52, "C8–C10": 1.47, "C10–C12": 1.52, "C12–C15": 1.52, "C15–H16": 1.33, "C1–C18": 1.46, "C15–C18": 1.47}, "bader_charge_e": -0.17, "bader_charges_e": {"C1": -0.09, "C3": -0.07, "C5": 0.06, "C8": -0.09, "C10": -0.1, "C12": 0.06, "C15": -0.05, "C18": -0.09}, "work_function_eV": {"clean": 5.37, "with_it": 4.25}, "d_band_centre_of_the_bonded_atoms_when_clean_eV": -1.69, "largest_move_of_a_slab_atom_Å": 0.2, "wavenumbers_cm-1": "158i 89 101 125 204 264 289 317 343 375 386 453 506 532 599 633 675 705 732 761 790 795 843 884 909 930 944 993 1016 1031 1147 1157 1194 1213 1223 1230 1281 1285 1312 1338 1348 1360 1388 1395 1414 1435 1542 2823 2875 2879 2884 2901 2906 2951 2958 2965 2984", "structure_Å": "C1 0.00 0.00 2.12; H2 -0.41 1.02 2.23; C3 -0.98 -1.03 2.26; H4 -1.97 -0.61 2.50; C5 -0.84 -2.43 2.82; H6 -0.48 -2.36 3.87; H7 -1.86 -2.84 2.88; C8 0.00 -3.47 2.08; H9 -0.38 -4.49 2.27; C10 1.47 -3.44 2.11; H11 1.87 -4.45 2.30; C12 2.21 -2.42 2.96; H13 1.70 -2.31 3.94; H14 3.21 -2.84 3.18; C15 2.47 -1.01 2.42; H16 3.28 -1.24 1.39; H17 3.29 -0.54 2.97; C18 1.46 0.01 2.10; H19 1.84 1.03 2.26; Rh(s) -0.65 -0.77 0.16; Rh(s) -0.56 -3.44 0.03; Rh(s) 2.09 -3.44 0.06; Rh(s) 2.11 -0.69 0.19"}}, "run_times": ["a search for a fragment's poses with the learned potential PET-MAD (99 atoms): 821 s on 16 vCPUs (AMD EPYC).", "a search for a step's saddles with the learned potential PET-MAD (99 atoms): 2,215 s on 16 vCPUs (AMD EPYC).", "rev-vdW-DF2 search for a saddle and its ends in our DFT code, with the learned potential PET-MAD choosing the steps, 2 runs (99 atoms): 789 to 984 s each on 16 vCPUs (AMD EPYC, Intel Xeon).", "rev-vdW-DF2 relaxation of a slab in our DFT code (80 atoms): 67 s on 16 vCPUs (Intel Xeon).", "rev-vdW-DF2 single point on a slab in our DFT code, with a search for lower electronic states, 3 runs (80 to 99 atoms): 36 to 649 s each on 16 vCPUs (AMD EPYC).", "r²SCAN+rVV10 single point on a slab in our DFT code, with a search for lower electronic states, 2 runs (80 to 99 atoms): 157 to 437 s each on 16 vCPUs (AMD EPYC, Intel Xeon).", "optB88-vdW single point on a slab in our DFT code, with a search for lower electronic states, 2 runs (80 to 99 atoms): 78 to 129 s each on 16 vCPUs (AMD EPYC, Intel Xeon).", "RPBE single point on a slab in our DFT code, with a search for lower electronic states, 2 runs (80 to 99 atoms): 153 to 168 s each on 16 vCPUs (Intel Xeon).", "searches for saddles and their ends with a learned potential, and not DFT (99 atoms): 22 s on one shared H100.", "rev-vdW-DF2 force constants of an adsorbate by finite differences in our DFT code, 4 runs (99 atoms): 998 to 5,428 s each on 16 vCPUs (Intel Xeon)."]}